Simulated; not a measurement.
{"formula": "NbCo4Zn", "space_group": "F-43m", "property": "magnetocrystalline anisotropy and orbital moments", "method": {"name": "r²SCAN with spin–orbit coupling, by second variation with a local stand-in for r²SCAN's exchange–correlation kernel in the spins' response", "program": "dft", "known_error": "We haven't tested its orbital moments against measurements."}, "notes": ["Orbital moments are means over a site's atoms, within atomic spheres, in second variation, and positive where parallel to the atom's spin.", "The finest k-mesh has 512 points, with 53 empty bands and a smearing of 0.1 eV.", "The remaining notes are on the crystal's structure and ground state.", "r²SCAN puts the magnetic metals Cr, Fe and Co too low in energy beside many of their compounds, so one that has been made can seem unstable, most of all where that element is among its competing phases.", "r²SCAN can give a metal moments that are too large, or that the real one lacks, and can choose the wrong order."], "values": {"anisotropy_constant_MJ_per_m3": null, "spin_magnetisation_T": 0.85, "orbital_moments_μB": {"spins along a": {"Nb": -0.015, "Co": 0.071}}}, "structure": {"cell": {"a": 6.67}, "sites": [["Nb", "4a", 0, 0, 0], ["Co", "16e", 0.6252, 0.6252, 0.6252], ["Zn", "4c", 0.25, 0.25, 0.25]], "relaxed_in": "r²SCAN", "starting_structure": "a calculated one from the Alexandria database"}, "ground_state": {"method": "r²SCAN", "program": "dft", "energy_above_hull_meV_per_atom": 94, "magnetic_order": "ferrimagnetic"}, "notes_on_the_results": {"notes": ["Spin–orbit coupling is added to the collinear state by second variation. In r²SCAN the spin moments within atomic spheres are Nb −0.52, Co 1.64 μB.", "The crystal and its order are cubic, so to second order in the coupling no direction is favoured. The fourth-order constant that is left isn't calculated. In a metal it is usually some hundredths of a MJ/m³, but can be much more where an atom has a large orbital moment."]}, "run_times": {"this_property": ["r²SCAN single point with force-theorem magnetic anisotropy (6 atoms, 8×8×8 k-mesh, spin-polarised): 38 s on 4 vCPUs (AMD EPYC)."]}}